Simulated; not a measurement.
{"formula": "Al4(P2S6)3", "space_group": "C2", "property": "Pockels effect", "method": {"name": "r²SCAN perturbation theory for χ⁽²⁾, the Raman tensors and the Born charges, and r²SCAN+rVV10 finite displacements for the vibrations at Γ, in a clamped cell at 0 K and at low optical frequency", "program": "The DFT code, with our own scripts for combining those by Veithen, Gonze and Ghosez's formula", "known_error": "In our tests on ten bulk crystals with gaps over 1.5 eV in r²SCAN, a main entry was typically 16% from the measured one and 0.6 to 1.3 times it, but three or four times off against films of AlN and GaN, and other entries were rougher."}, "notes": ["r is in Voigt's notation, with x along a, y along b and z normal to both. Symmetry gives the entries that aren't listed, and all change sign in the inverted crystal.", "Each largest value is over all polarisations of the light and directions of the field. The field's sense, which isn't given, is the one that makes r positive, and its parts' signs follow that.", "A field E changes the refractive index n by −n³rE/2.", "The electrons' and the ions' parts are given for the six largest entries only.", "The remaining notes are on the crystal's structure and ground state.", "The gap in r²SCAN+rVV10 is typically 20 to 30% too narrow, by our tests."], "values": {"largest_r_pm_per_V": 0.73, "largest_n3r_pm_per_V": 12.0, "largest_n3r_over_the_permittivity_along_the_field_pm_per_V": 1.13, "of_the_largest_r": {"light_polarised": "at θ = 86° from z and φ = 42° from x", "field": "at θ = 86° from z and φ = 7° from x", "electrons_part_pm_per_V": 0.49, "ions_part_pm_per_V": 0.24, "clamped_permittivity_along_the_field": 11.1, "vibrations_that_give_most": [{"frequency_cm-1": 305, "part_pm_per_V": -0.54, "kinetic_energy": "69% on S and 26% on Al"}, {"frequency_cm-1": 137, "part_pm_per_V": 0.27, "kinetic_energy": "77% on S and 19% on P"}]}, "of_the_largest_n3r_over_the_permittivity": {"light_polarised": "at θ = 85° from z and φ = 45° from x", "field": "at θ = 48° from z and φ = 2° from x", "refractive_index": 2.537, "r_pm_per_V": 0.57, "electrons_part_pm_per_V": 0.38, "ions_part_pm_per_V": 0.2, "clamped_permittivity_along_the_field": 8.28, "vibrations_that_give_most": [{"frequency_cm-1": 305, "part_pm_per_V": -0.41, "kinetic_energy": "69% on S and 26% on Al"}, {"frequency_cm-1": 137, "part_pm_per_V": 0.21, "kinetic_energy": "77% on S and 19% on P"}]}, "r_pm_per_V": {"r61": 0.72, "r12": 0.69, "r22": -0.65, "r32": 0.35, "r43": 0.13, "r41": 0.08, "r63": 0.03, "r52": -0.03}, "electrons_parts_pm_per_V": {"r61": 0.48, "r12": 0.48, "r22": -0.46, "r32": 0.15, "r43": 0.09, "r41": 0.03}, "ions_parts_pm_per_V": {"r61": 0.24, "r12": 0.2, "r22": -0.19, "r32": 0.2, "r43": 0.03, "r41": 0.05}, "refractive_indices_for_light_polarised": {"at θ = 1° from z and φ = 0° from x": 2.036, "along a": 2.544, "along b": 2.545}}, "structure": {"cell": {"a": 17.579, "b": 10.152, "c": 6.72, "beta": 106.93}, "sites": [["Al", "2a", 0, 0, 0], ["Al", "2a", 0, 0.3489, 0], ["Al", "4c", 0.1741, 0.5222, 0.0011], ["P", "4c", 0.015, 0.6827, 0.1686], ["P", "4c", 0.1462, 0.1757, 0.8327], ["P", "4c", 0.1881, 0.1874, 0.1693], ["S", "4c", 0.08, 0.8466, 0.2535], ["S", "4c", 0.0773, 0.0158, 0.7556], ["S", "4c", 0.0784, 0.1773, 0.2327], ["S", "4c", 0.0853, 0.5127, 0.2326], ["S", "4c", 0.087, 0.6712, 0.7557], ["S", "4c", 0.0859, 0.3555, 0.7675], ["S", "4c", 0.246, 0.3584, 0.2469], ["S", "4c", 0.2467, 0.1782, 0.7478], ["S", "4c", 0.2485, 0.5214, 0.7483]], "relaxed_in": "r²SCAN+rVV10", "starting_structure": "a calculated one from the Materials Project"}, "ground_state": {"method": "r²SCAN+rVV10", "program": "dft", "energy_above_hull_meV_per_atom": 0, "magnetic_order": "none"}, "notes_on_the_results": {"notes": ["The electrons' response keeps r²SCAN's own gap, which is about 2.6 eV on its k-mesh, though a mesh can miss the band edges. The cell is clamped, as above its acoustic resonances, so the part that a piezoelectric strain adds is left out.", "The product n³r is largest for about the same light and field as r."]}, "run_times": {"this_property": ["r²SCAN DFPT Raman tensors and χ⁽²⁾ with their ground state (28 atoms, 36 k-points, further k-points of its own for the field's response): 4.7 min on 16 vCPUs (AMD EPYC).", "r²SCAN+rVV10 finite-difference Γ-point phonons with their ground state (28 atoms, 32 k-points): 9.4 min on 16 vCPUs (AMD EPYC).", "r²SCAN DFPT permittivity and Born charges with their ground state (28 atoms, 32 k-points, further k-points of its own for the field's response): 67 s on 16 vCPUs (AMD EPYC).", "Together these used 4.0 vCPU-hours."]}}